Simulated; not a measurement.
{"formula": "Sc2Al", "space_group": "I4/mmm", "property": "electric field gradients and quadrupole couplings", "method": {"name": "r²SCAN", "program": "dft", "known_error": "In our tests on 74 crystals, 83 quadrupole couplings of various elements lay typically 10% from the measured ones, and within 25% four times in five, though small ones can be far off."}, "notes": ["The gradients are for atoms at rest. Vzz is the tensor's principal value of largest size. A coupling is the size of eQVzz/h, for the isotope's tabulated quadrupole moment Q (Stone, IAEA, INDC(NDS)-0833, 2021)."], "caution": "Some of these results are doubtful; see the notes after them.", "values": {"sites": {"Sc": {"Vzz_1e21_V_per_m2": -0.97, "asymmetry": 0.0, "isotope": "45Sc", "quadrupole_coupling_size_MHz": 5.16, "highest_NQR_line_MHz": 1.11}, "Al": {"Vzz_1e21_V_per_m2": -2.07, "asymmetry": 0.0, "Vzz_axis": "along c", "isotope": "27Al", "quadrupole_coupling_size_MHz": 7.33, "highest_NQR_line_MHz": 2.2}}}, "structure": {"cell": {"a": 3.144, "c": 12.9}, "sites": [["Sc", "4e", 0, 0, 0.3468], ["Al", "2a", 0, 0, 0]], "relaxed_in": "r²SCAN", "starting_structure": "a calculated one from the Alexandria database"}, "ground_state": {"method": "r²SCAN", "program": "dft", "energy_above_hull_meV_per_atom": 64, "magnetic_order": "none"}, "notes_on_the_results": {"notes": ["By Löwdin's projections, Al's p orbital along the axis of Vzz holds 1.04 electrons, and the two across it 0.79 each on average. These counts move charge from anions to cations, so they compare only between sites with like neighbours, and to about 0.03 electron. In our tests such counts followed large changes of a gradient, but not always those of about 10%.", "At Sc, a coarser mesh of k-points may change the gradient by up to a quarter, or by 0.04 × 10²¹ V/m² where it is small.", "The remaining notes are on the crystal's structure and ground state.", "Started from a learned potential's guess instead, DFT relaxes the crystal into another form, with space group I4/mmm and 21.29 Å³ per atom, which is 10 meV per atom lower.", "The crystal lies 64 meV per atom above another structure of this formula, one from the Materials Project in space group P6_3/mmc."]}, "run_times": {"this_property": ["r²SCAN single point with electric field gradients (3 atoms, 15,552 k-points): 7 s on 16 vCPUs (Intel Xeon).", "r²SCAN single point with electric field gradients (3 atoms, 6,561 k-points): 13 s on 4 vCPUs (Intel Xeon).", "r²SCAN single point (3 atoms, 3,087 k-points): 10 s on 4 vCPUs (Intel Xeon).", "Together these used 3.4 vCPU-minutes."]}}